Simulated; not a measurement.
{"formula": "ScZrAu2Ga2", "space_group": "P-6m2", "property": "plasma frequency and Fermi velocity", "method": {"name": "r²SCAN", "program": "The DFT code and BoltzTraP2 26.3.1", "known_error": "In our tests on 28 metals, its plasma frequencies missed the measured ones by 13% in the median and were mostly too high, most of all in the magnets Fe and FeSn, at 1.7 and 2.6 times the measured."}, "notes": ["BoltzTraP2 interpolated the bands from 384 irreducible k-points. The sums over the Fermi surface are at 300 K, without spin–orbit coupling. The plasma frequency is Drude's, unscreened. All electrons are taken to have one mean free path λ, which isn't calculated. Correlations that make electrons heavier are left out."], "structure": {"cell": {"a": 4.368, "c": 6.674}, "sites": [["Sc", "1a", 0, 0, 0], ["Zr", "1b", 0, 0, 0.5], ["Au", "2h", "1/3", "2/3", 0.2239], ["Ga", "2i", "2/3", "1/3", 0.2874]], "relaxed_in": "r²SCAN", "starting_structure": "a calculated one from the Open Quantum Materials Database"}, "values": {"plasma_frequency_eV": 3.06, "rms_fermi_velocity_1e5_m_per_s": 3.22, "resistivity_times_mean_free_path_1e-16_ohm_m2": 18.6, "lowest_plasma_frequency_eV": 2.81, "highest_plasma_frequency_eV": 3.52, "resistivity_times_mean_free_path_along_best_axis_1e-16_ohm_m2": 13.5, "resistivity_times_mean_free_path_along_worst_axis_1e-16_ohm_m2": 22.9}, "ground_state": {"method": "r²SCAN", "program": "dft", "energy_above_hull_meV_per_atom": 22, "magnetic_order": "none"}, "notes_on_the_results": {"notes": ["The plasma frequency is 2.81 eV in the ab plane and 3.52 along c, with a root mean square of 3.06. On their own k-mesh, these sums have 0.64 states per eV and atom at the Fermi level.", "The resistivity times λ is 22.9 × 10⁻¹⁶ Ω m² in the ab plane and 13.5 along c, with a harmonic mean of 18.6."]}, "run_times": {"this_property": ["r²SCAN single point with band energies, 4 runs (6 atoms, 486 k-points): from 17 s (bands at 64 k-points) to 33 s (bands at 320 k-points) on 4 vCPUs (AMD EPYC), summing to 1.7 min.", "r²SCAN single point with band energies (6 atoms, 486 k-points, bands at 384 k-points): 10 s on 16 vCPUs (AMD EPYC).", "BoltzTraP2, band interpolation and Boltzmann transport, 3 runs (6 atoms): from 7 s (4 bands, 64 irreducible k-points) to 11 s (5 bands, 384 irreducible k-points) on 4 vCPUs (AMD EPYC), summing to 27 s.", "Together these used 11 vCPU-minutes."]}}